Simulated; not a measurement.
{"formula": "La3CuCo2O9", "space_group": "P-3c1", "property": "relaxed structure and formation energy", "method": {"name": "r²SCAN+U (U = 2.3 eV on Co)", "program": "dft", "known_error": "On oxides and halides with a U in our tests, it missed measured formation enthalpies by 0.03 eV per atom and volumes by 1% on average. Its competing phases and elements may have used any of our builds. Put on one zero, their energies agreed within 0.13 meV per atom in nine of ten, but about one magnetic run in fifty ended in another state."}, "notes": ["A learned potential took the relaxation's first steps, and DFT finished it. No distortion of lower symmetry was looked for, except any that an order of spins or orbitals brings, so the crystal may be unstable against one.", "The hull is built from a list of measured and predicted phases of these elements, in the same method. Most of those were relaxed by a learned potential and then loosely by DFT, which in a few left the potential's cell as it was.", "The energies of the metals with a U, and of O₂, F₂ and Cl₂, each have a shift that is fitted to measured formation enthalpies.", "A label such as La1 counts that element's sites, in the structure's order.", "The formation energy is relative to double hcp La, fcc Cu, Co's fitted energy and O₂'s fitted energy.", "r²SCAN binds monovalent Cu in oxides too weakly against divalent Cu and the metal, by about 0.1 eV for each Cu atom in our test against measurement. So it makes Cu₂O unstable against CuO and Cu, though the real one is stable.", "r²SCAN+U can choose the wrong magnetic order, or give one to a crystal that really has none."], "caution": "Some of these results are doubtful; see the notes after them.", "values": {"formation_energy_eV_per_atom": -2.467, "energy_above_hull_meV_per_atom": 16, "band_gap_eV": 0.59, "gap_is_direct": false, "least_direct_gap_eV": 0.74, "density_g_per_cm3": 7.12, "volume_Å3_per_atom": 11.55, "magnetic_order": "antiferromagnetic", "kind_of_order_is_decided_in_this_method": true, "net_moment_μB_per_formula_unit": 0.0, "dimensions_of_bonding": 3, "is_polar": false, "nearest_neighbours_Å": {"Co–O": 1.94, "Cu–O": 1.98, "La–O": 2.43}, "neighbours": {"La1": "9 O (3 at 2.43 and 6 at 2.74 Å) [3 more O at 3.07 Å]", "La2": "12 O at 2.44 to 3.06 Å [distorted LaO₁₂ cuboctahedron]", "Cu": "6 O at 1.98 Å [CuO₆ octahedron]", "Co": "6 O (3 at 1.94 and 3 at 1.96 Å) [CoO₆ octahedron]", "O1": "2 Co at 1.96 Å (161° apart) and 3 La (1 at 2.43 and 2 at 2.75 Å)", "O2": "1 Co at 1.94 Å, 1 Cu at 1.98 Å (Co–O–Cu 162°) and 4 La at 2.44 to 3.06 Å"}, "shortest_distances_of_other_pairs_Å": {"La–Co": 3.29, "La–Cu": 3.3, "La–La": 3.85, "Co–Co": 3.86, "Cu–Co": 3.87}, "lowest_mixture_of_other_formulas": [{"formula": "LaCoO3", "space_group": "R-3c", "share_of_atoms": 0.667, "formation_energy_eV_per_atom": -2.546, "structure_is_from": "the Materials Project"}, {"formula": "LaCuO3", "space_group": "R-3c", "share_of_atoms": 0.333, "formation_energy_eV_per_atom": -2.355, "structure_is_from": "the Materials Project"}], "energy_above_that_mixture_meV_per_atom": 16}, "structure": {"cell": {"a": 5.502, "c": 13.212}, "sites": [["La", "2a", 0, 0, 0.25], ["La", "4d", "1/3", "2/3", 0.0822], ["Cu", "2b", 0, 0, 0], ["Co", "4d", "1/3", "2/3", 0.333], ["O", "6f", 0.4422, 0, 0.25], ["O", "12g", 0.1125, 0.3375, 0.9161]], "relaxed_in": "r²SCAN+U (U = 2.3 eV on Co)", "before_relaxation": {"source": "a calculated one from the Materials Project", "space_group": "P-3c1", "cell": {"a": 5.587, "c": 13.179}, "sites": [["La", "2a", 0, 0, 0.25], ["La", "4d", "1/3", "2/3", 0.0844], ["Cu", "2b", 0, 0, 0], ["Co", "4d", "1/3", "2/3", 0.335], ["O", "6f", 0.4341, 0, 0.25], ["O", "12g", 0.1045, 0.3361, 0.9154]]}}, "notes_on_the_results": {"notes": ["Through its 9 O, La1 shares faces with 6 La and 2 Cu, edges with 6 Co, and corners with 6 La. Through its 12 O, La2 shares faces with 6 La, 3 Cu and 5 Co, and corners with 12 La. Through its 6 O, Cu shares faces with 8 La, and corners with 6 Co. Through its 6 O, Co shares faces with 5 La, edges with 3 La, and corners with 3 Cu and 3 Co (Co–O–Co 161°).", "No other structure of this formula was found to lie lower.", "In its magnetic order, a distortion shifts atoms by up to 0.05 Å, which is averaged out in the structure that is given. Before that averaging, half of Co has 6 O (3 at 1.96 and 3 at 2.01 Å) and half has 6 O (3 at 1.91 and 3 at 1.92 Å); Cu has 6 O (3 at 1.95 and 3 at 2.00 Å).", "Occupations of the d shells' natural orbitals, out of 1 for each spin, with U = 2.3 eV on Co: half of Co, majority 1.00 × 3, 0.88 × 2 and minority 0.99 × 2, 0.19 × 2, 0.08; half of Co, majority 1.00 × 3, 0.68 × 2 and minority 0.99 × 2, 0.30 × 2, 0.14.", "The electrons with a U may settle in several states, and this is the lowest that a search found in this cell.", "The band gap is indirect, from L to H. The least direct gap lies at a point near k = (0.33, 0.33, 0.42). Here k is in the reciprocal axes of the conventional cell.", "The crystal has moments on Cu, which has no U, and in our tests on such compounds the gap in r²SCAN+U was typically a third of HSE06's."]}, "run_times": {"relaxation_and_ground_state": ["The learned potential PET-OMat, first guess at the structure, which DFT may not use (30 atoms): 10 s on 4 vCPUs (AMD EPYC).", "r²SCAN+U single point (30 atoms, 36 k-points, spin-polarised): 54 s on 4 vCPUs (AMD EPYC).", "r²SCAN+U single point, 8 runs (spin-polarised, light settings): from 37 s (30 atoms, 72 k-points) to 2.7 min (60 atoms, 36 k-points) on 16 vCPUs (AMD EPYC), summing to 11 min.", "r²SCAN+U search for the lowest filling of the orbitals, 3 runs (30 atoms, 9 k-points, spin-polarised, light settings): 40 s to 6.0 min each on 4 vCPUs (AMD EPYC), summing to 9.9 min.", "r²SCAN+U single point, 8 runs (30 atoms): from 20 s (72 k-points, light settings) to 3.8 min (36 k-points, spin-polarised) on 4 vCPUs (AMD EPYC), summing to 14 min.", "r²SCAN+U single point, 14 runs (spin-polarised): from 13 s (30 atoms, 72 k-points, light settings) to 46 s (30 atoms, 144 k-points) on 16 vCPUs (AMD EPYC), summing to 5.5 min.", "r²SCAN+U relaxation, 5 runs (30 atoms, spin-polarised): from 35 s (144 k-points, 6 steps) to 10 min (144 k-points, 16 steps) on 16 vCPUs (AMD EPYC), summing to 15 min.", "r²SCAN+U relaxation (30 atoms, 144 k-points, spin-polarised, 9 steps): 18 min on 16 vCPUs (AMD EPYC).", "r²SCAN+U single point with band energies, 3 runs (30 atoms, 144 k-points, spin-polarised): from 63 s (bands at 53 k-points) to 65 s (bands at 42 k-points) on 16 vCPUs (AMD EPYC), summing to 3.2 min.", "Together these used 16 vCPU-hours."]}}